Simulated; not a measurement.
{"formula": "ZnNiAlO4", "space_group": "C2/c", "property": "effective masses", "method": {"name": "r²SCAN+U without spin–orbit coupling or phonons, as the bare bands' conductivity masses, averaged over each edge's carriers at 300 K", "program": "The DFT code and BoltzTraP2 26.3.1", "known_error": "We have no test on magnets, whose masses depend strongly on the functional and the U."}, "notes": ["A carrier's mass is the harmonic mean over directions.", "The distance to the next band is the least at one k-point, among the states within 0.1 eV of the edge.", "The moments are held in their order, which a real crystal may have lost at 300 K. Another order, even of nearly the same energy, can halve or double a heavy mass.", "These masses can depend strongly on the U, and with the same U two codes differed by a quarter in one of our tests. Real carriers in such a crystal may hop as small polarons, which are left out.", "Coordinates of k are in the reciprocal axes of the conventional cell.", "The remaining notes are on the crystal's structure and ground state.", "In our tests on oxides, the gap in r²SCAN with a U missed measured ones by 0.5 eV on average, and was about as often too wide as too narrow.", "r²SCAN+U can choose the wrong magnetic order, or give one to a crystal that really has none.", "With a U, an order of the d orbitals can distort a crystal far more than it really does."], "caution": "Some of these results are doubtful; see the notes after them.", "structure": {"cell": {"a": 8.001, "b": 8.002, "c": 5.756, "beta": 133.04}, "sites": [["Zn", "4e", 0, 0.3816, 0.25], ["Ni", "4c", 0.25, 0.25, 0], ["Al", "4a", 0, 0, 0], ["O", "8f", 0.0113, 0.2339, 0.9935], ["O", "8f", 0.2181, 0.0119, 0.9595]], "relaxed_in": "r²SCAN+U (U = 2.4 eV on Ni)", "starting_structure": "a guess, made by putting other elements into a structure that a learned potential had relaxed, and scaling its cell"}, "values": {"electron_mass_mₑ": 1.1, "electron_masses_by_direction_mₑ": {"at 4° from a": 1.0, "along b": 1.1, "at 4° from the normal to the ab plane": 1.2}, "electron_density_of_states_mass_mₑ": 1.7, "effective_density_of_conduction_states_at_300_K_per_cm3": 5.5e+19, "conduction_bottom_at": "near k = (0.98, 0, −0.28)", "distance_to_the_next_conduction_band_of_its_spin_eV": 1.53, "hole_mass_mₑ": 1.9, "hole_masses_by_direction_mₑ": {"at 13° from the normal to the ab plane": 1.1, "at 13° from a": 2.9, "along b": 3.4}, "hole_density_of_states_mass_mₑ": 2.3, "effective_density_of_valence_states_at_300_K_per_cm3": 8.6e+19, "valence_top_at": "Γ", "distance_to_the_next_valence_band_of_its_spin_eV": 0.85}, "ground_state": {"method": "r²SCAN+U", "program": "dft", "energy_above_hull_meV_per_atom": 0, "magnetic_order": "antiferromagnetic", "kind_of_order_is_decided_in_this_method": false}, "notes_on_the_results": {"notes": ["HSE06 puts the conduction bottom at zone-boundary point k = (1, 0, −0.5), so the electrons' masses may differ from these.", "The gap of these bands, 0.40 eV, is well under HSE06's, 1.91, but HSE06 can overstate the gaps of such compounds, so either may be the nearer.", "The real crystal may be a metal, without these band edges.", "The remaining notes are on the crystal's structure and ground state.", "The crystal's relaxation began in space group Imma with 14 atoms in the primitive cell, and didn't keep that symmetry.", "Against the structure on which the magnetic orders were first compared, the lowest one's relaxation strains the crystal by up to 3.0% and shifts atoms by up to 0.07 Å."]}, "run_times": {"this_property": ["r²SCAN+U single point with band energies, 6 runs (14 atoms, 300 k-points, spin-polarised): from 30 s (bands at 1 k-point) to 1.8 min (bands at 320 k-points) on 16 vCPUs (AMD EPYC), summing to 6.1 min.", "BoltzTraP2, band interpolation and Boltzmann transport (14 atoms, 4 bands, 712 irreducible k-points): 16 s on 4 vCPUs (AMD EPYC).", "Together these used 98 vCPU-minutes."]}}